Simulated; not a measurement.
{"formula": "Ca2La4Sb3O2", "space_group": "I4/mmm", "property": "electric field gradients and quadrupole couplings", "method": {"name": "r²SCAN+rVV10", "program": "dft", "known_error": "In our tests on 74 crystals, 83 quadrupole couplings of various elements lay typically 10% from the measured ones, and within 25% four times in five, though small ones can be far off."}, "notes": ["The gradients are for atoms at rest. Vzz is the tensor's principal value of largest size. A coupling is the size of eQVzz/h, for the isotope's tabulated quadrupole moment Q (Stone, IAEA, INDC(NDS)-0833, 2021). A site's number counts its element's sites in the structure's order.", "Spin–orbit coupling is left out, which can move the gradients at and beside Sb. In our tests it moved some heavy elements' by next to nothing, and Bi's in Bi₂Se₃ by over half."], "caution": "Some of these results are doubtful; see the notes after them.", "structure": {"cell": {"a": 4.866, "c": 25.63}, "sites": [["Ca", "4e", 0, 0, 0.3027], ["La", "8g", 0, 0.5, 0.0847], ["Sb", "2a", 0, 0, 0], ["Sb", "4e", 0, 0, 0.1789], ["O", "4e", 0, 0, 0.3938]], "relaxed_in": "r²SCAN+rVV10", "starting_structure": "a calculated one from the Alexandria database"}, "values": {"sites": {"Ca": {"Vzz_1e21_V_per_m2": -4.45, "asymmetry": 0.0, "isotope": "43Ca", "quadrupole_coupling_size_MHz": 4.39, "highest_NQR_line_MHz": 0.941}, "La": {"Vzz_1e21_V_per_m2": -10.2, "asymmetry": 0.59, "isotope": "139La", "quadrupole_coupling_size_MHz": 51.0, "highest_NQR_line_MHz": 10.5}, "Sb1": {"Vzz_1e21_V_per_m2": 2.43, "asymmetry": 0.0, "Vzz_axis": "along c", "isotope": "121Sb", "quadrupole_coupling_size_MHz": 31.8, "highest_NQR_line_MHz": 9.55}, "Sb2": {"Vzz_1e21_V_per_m2": -5.23, "asymmetry": 0.0, "Vzz_axis": "along c (towards a neighbouring Ca)", "isotope": "121Sb", "quadrupole_coupling_size_MHz": 68.7, "highest_NQR_line_MHz": 20.6}, "O": {"Vzz_1e21_V_per_m2": 0.21, "asymmetry": 0.0, "isotope": "17O", "quadrupole_coupling_size_MHz": 0.132, "highest_NQR_line_MHz": 0.04}}}, "ground_state": {"method": "r²SCAN+rVV10", "program": "dft", "energy_above_hull_meV_per_atom": 81, "magnetic_order": "none"}, "notes_on_the_results": {"notes": ["By Löwdin's projections, Sb1's p orbital along the axis of Vzz holds 1.19 electrons, and the two across it 1.30 each on average; Sb2's p orbital along the axis of Vzz holds 1.37 electrons, and the two across it 1.37 each on average. These counts move charge from anions to cations, so they compare only between sites with like neighbours, and to about 0.03 electron. In our tests an imbalance of under 0.2 electron followed the gradient poorly.", "At Ca, La and O, a coarser mesh of k-points may change the gradient by up to a quarter, or by 0.04 × 10²¹ V/m² where it is small."]}, "run_times": {"this_property": ["r²SCAN+rVV10 single point with electric field gradients (11 atoms, 675 k-points): 11 s on 16 vCPUs (AMD EPYC).", "r²SCAN+rVV10 single point with electric field gradients (11 atoms, 288 k-points): 46 s on 4 vCPUs (Intel Xeon).", "r²SCAN+rVV10 single point (11 atoms, 288 k-points): 65 s on 4 vCPUs (Intel Xeon).", "Together these used 10 vCPU-minutes."]}}